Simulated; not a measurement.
{"property": "core-level binding energies and their shifts (XPS)", "surface": "bare Cu(100)", "species": "HBr (hydrogen bromide), after a reaction on the surface. It is split into Br (bonded to the surface's Cu) and H (bonded to the surface's Cu). Within the adsorbate 1 Br–H bond opened.", "structure_from": "r²SCAN+rVV10 in our DFT code relaxed it, after a search with a learned potential. That search was for the whole adsorbate and met this product on the way, so other products may lie lower, and the barrier to it wasn't calculated. In that functional it lies at -2.22 eV from the clean slab and the free adsorbate.", "series": ["Core levels of the products of the adsorption of the hydrides of Ge, As, Se and Br on bare Cu(100), changing the element", "Core levels of the products of the adsorption of the hydrogen halides on bare Cu(100), changing the halogen", "Core levels of the products of the adsorption of HBr on bare Cu, changing the face"], "slab": "The slab was cut from the bulk crystal, with 4 atomic layers. The lowest 2 are held at the bulk's places. Here its cell has 64 Cu, Br and H in all, on 1.01 nm², which makes 0.99 of the added species per nm².", "definition": "A binding energy is the energy that takes one electron out of that atom's core shell, with the other electrons relaxed and the nuclei held, as in the main line of an X-ray photoelectron spectrum (XPS). It counts from the Fermi level. For a shift from a gas, the clean face's work function is added. A shift is this line less the other, so that a positive one is a higher binding energy. Its initial-state part is the change in the depth of the shell's Kohn–Sham level without a hole, and its final-state part is the rest, which is negative where the hole is better screened. Satellites, multiplets and vibrations are left out.", "method": "Plane-wave PAW DFT in VASP 6.6.1, in r²SCAN, RPBE and PBEsol, all on that one structure, with a cutoff of 450 eV, real-space projectors, Gaussian smearing of 0.15 eV, a shifted 4×4 mesh, and the Coulomb kernel cut off across the vacuum. The PAW files are Cu, Br_GW and H. Each energy is the difference of two self-consistent total energies, with and without the hole (ΔSCF). The hole is spherical and has no spin, and the rest of the core is frozen. The runs have no spin. The electron goes to the Fermi level. Our own classical correction, for a charge and its mirror image with the calculated dipole, takes out the repulsion of the hole's periodic images. Charges are Bader's, from critic2, and count the hole's own. They're only a rough guide to a shift, since a hole makes its atom's basin swell, and the border between two atoms of one element moves easily. So a species' gain of Bader electrons overstates what the hole draws from the slab, most of all where its atom is bonded to the surface. A bond here is a distance within about 0.4 Å of the sum of two covalent radii.", "scale": "The calculation gives only differences, so each functional is made to match one measured line of each element, which no shift depends on: Br 3d5/2 at 77.36 eV in HBr gas (as given by Beach, 1985); Cu 2p3/2 at 932.7 eV from the Fermi level in copper (as given by the X-Ray Data Booklet).", "known_errors": "Our lab check was on faces of metals, clean and with atoms or small molecules. r²SCAN missed 19 measured shifts of the substrate's own top atoms by 0.07 eV on average, or 20% of their mean size (RPBE by 0.06 eV and PBEsol by 0.06 eV), and by 0.1 at most, and had the right sign in 15 of the 15 of 0.2 eV or more. It missed 34 binding energies by 0.20 eV on average, or 0.05% (RPBE by 0.26 eV and PBEsol by 0.27 eV), and by 0.7 at most. In a change of those from one species or surface to another it missed by 0.29 eV, or 23% of the changes' mean size. That met our own marks. On the molecules by which we chose the PAW files, r²SCAN's shifts differed on average from those of all-electron PySCF, whose whole core relaxes, by 0.08 eV for Br (3%; 4 molecules; 0.01 eV in the final-state part alone) and 0.09 eV for Cu (16%; 3 molecules; 0.10 eV in the final-state part alone). In tests on Al, Cu or Ru, a line moved by 0.02 eV on average and 0.07 at most with the holes twice as far apart, at the same coverage (6 holes, in PBEsol); by 0.01 eV on average and 0.02 at most with a finer k-mesh (6 holes, in PBEsol); by 0.04 eV on average and 0.14 at most with a cutoff of 600 eV and exact projectors (6 holes, in r²SCAN). At the top of a tall species the holes' distance moved one by 0.11 eV. No thicker slab of a metal was tested. No shift of a surface species from a free molecule was checked against measurements, and such a one also has the error of the face's vacuum level. The lines are for this coverage, and include the field of the species in the other cells. In three PBEsol tests outside metals, a quarter of the coverage moved a line by 0.14 to 0.37 eV, or 14 to 27% of the species' change to the vacuum level. A line also depends on its structure: bonds 0.02 Å shorter moved one molecule's Hf 4f by 0.22 eV.", "substrate": {"about": "Its own lines are of a hole in a supercell of 64 atoms of the bulk crystal, at the slab's calculated lattice. The scales' crystals have lattices of their own, so even a pure metal's line can differ a little from the one that sets its scale.", "binding_energy_eV": {"Cu 2p3/2": {"r²SCAN": 932.8, "RPBE": 932.81, "PBEsol": 932.81}}, "clean_face's_work_function_eV": {"r²SCAN": 4.59, "RPBE": 4.37, "PBEsol": 4.68}, "work_function_with_the_species_in_r²SCAN_eV": 4.62}, "lines": [{"line": "Br 3d5/2", "atom": "Br1", "which_is": "Br, bonded to 4 Cu of the surface", "atoms_like_it_with_itself": 1, "bond_lengths_ang": {"surface Cu": [2.57, 2.57, 2.57, 2.57]}, "height_over_the_clean_face's_outermost_heavy_atom_ang": 1.9, "binding_energy_eV": {"r²SCAN": 69.13, "RPBE": 69.22, "PBEsol": 69.18}, "shifts": [{"from": "free HBr's Br bonded to H", "eV": {"r²SCAN": -3.64, "RPBE": -3.77, "PBEsol": -3.5}, "initial-state_part_in_r²SCAN_eV": 0.34, "final-state_part_in_r²SCAN_eV": -3.98}], "in_r²SCAN": {"bader_charge_without_and_with_the_hole_e": [-0.47, 0.0], "species'_gain_of_bader_electrons_with_the_hole": 0.53, "correction_for_the_hole's_images_already_included_eV": -0.01}}, {"line": "Cu 2p3/2", "atom": "Cu2", "which_is": "surface Cu bonded to H and 8 Cu, and to Br of the species", "atoms_like_it_with_itself": 1, "bond_lengths_ang": {"H": [1.84], "Cu": "2.47 to 2.60", "species Br": [2.57]}, "height_over_the_clean_face's_outermost_heavy_atom_ang": 0.1, "binding_energy_eV": {"r²SCAN": 932.71, "RPBE": 932.71, "PBEsol": 932.72}, "shifts": [{"from": "the substrate's own line", "eV": {"r²SCAN": -0.09, "RPBE": -0.1, "PBEsol": -0.09}, "initial-state_part_in_r²SCAN_eV": -0.35, "final-state_part_in_r²SCAN_eV": 0.26}], "in_r²SCAN": {"bader_charge_without_and_with_the_hole_e": [0.18, 0.68], "correction_for_the_hole's_images_already_included_eV": 0.0}}, {"line": "Cu 2p3/2", "atom": "Cu3", "which_is": "surface Cu bonded to H and 8 Cu", "atoms_like_it_with_itself": 3, "bond_lengths_ang": {"H": [1.86], "Cu": "2.48 to 2.54"}, "height_over_the_clean_face's_outermost_heavy_atom_ang": 0.0, "binding_energy_eV": {"r²SCAN": 932.62, "RPBE": 932.62, "PBEsol": 932.62}, "shifts": [{"from": "the substrate's own line", "eV": {"r²SCAN": -0.19, "RPBE": -0.19, "PBEsol": -0.19}, "initial-state_part_in_r²SCAN_eV": -0.44, "final-state_part_in_r²SCAN_eV": 0.25}], "in_r²SCAN": {"bader_charge_without_and_with_the_hole_e": [0.06, 0.52], "correction_for_the_hole's_images_already_included_eV": 0.0}}, {"line": "Cu 2p3/2", "atom": "Cu4", "which_is": "surface Cu bonded to 8 Cu, and to Br of the species", "atoms_like_it_with_itself": 3, "bond_lengths_ang": {"Cu": "2.47 to 2.60", "species Br": [2.57]}, "height_over_the_clean_face's_outermost_heavy_atom_ang": 0.0, "binding_energy_eV": {"r²SCAN": 932.52, "RPBE": 932.52, "PBEsol": 932.52}, "shifts": [{"from": "the substrate's own line", "eV": {"r²SCAN": -0.28, "RPBE": -0.29, "PBEsol": -0.29}, "initial-state_part_in_r²SCAN_eV": -0.56, "final-state_part_in_r²SCAN_eV": 0.28}], "in_r²SCAN": {"bader_charge_without_and_with_the_hole_e": [0.1, 0.58], "correction_for_the_hole's_images_already_included_eV": 0.0}}], "agreement_of_the_functionals": {"shifts_whose_sign_they_agree_on": 3, "shifts_whose_sign_they_disagree_on": 0, "other_shifts_within_0.1_eV_of_zero_in_one_or_more": 1, "their_mean_span": "0.07 eV, or 7% of the shifts' mean size"}, "clean_face's_top_atoms'_binding_energies_in_r²SCAN_eV": ["Cu bonded to 8 Cu, 0.0 Å deep: 932.43", "Cu bonded to 12 Cu, 1.7 Å deep: 932.76"], "structure": {"about": "In Å, with z along the outward normal. The atoms with lines are numbered, and the rest of the species and the slab's nearest atoms follow.", "cell_ang": [[10.07, 0.0, 0.0], [0.0, 10.07, 0.0], [0.0, 0.0, 18.0]], "atoms": ["Br1 0.00 0.00 0.00", "Cu2 -1.31 1.31 -1.78", "Cu3 -3.77 3.77 -1.83", "Cu4 -1.29 -1.29 -1.81", "H -2.54 2.54 -1.18", "Cu -2.51 -2.50 -3.59", "Cu -3.78 1.29 -1.85", "Cu -1.29 3.78 -1.85", "Cu -5.03 5.03 -3.58", "Cu -3.79 -1.25 -1.88", "Cu 0.00 -2.50 -3.59", "Cu -2.51 0.00 -3.59", "Cu -1.26 -3.79 -1.88", "Cu -5.04 2.53 -3.62", "Cu -2.51 2.51 -3.64", "Cu -2.53 5.04 -3.62", "Cu -6.30 3.77 -1.87", "Cu -3.77 6.30 -1.87", "Cu 0.00 2.51 -3.59", "Cu -0.01 0.01 -3.60", "Cu 1.29 -1.29 -1.81", "Cu 1.29 1.29 -1.81", "Cu -6.28 1.26 -1.88", "Cu -3.78 3.78 -5.40", "Cu 1.25 3.79 -1.88", "Cu -1.26 -1.26 -5.40", "Cu 1.26 6.28 -1.88", "Cu -6.30 6.30 -1.86"]}, "run_times": ["the ground state of a slab in VASP, in PBEsol and then RPBE and then r²SCAN (66 atoms): 1,837 s on 16 vCPUs (AMD EPYC).", "a core hole of a slab in VASP, in PBEsol and then RPBE and then r²SCAN, 4 runs (66 atoms): 1,315 to 1,732 s each on 16 vCPUs (AMD EPYC, Intel Xeon)."]}